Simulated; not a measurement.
{"formula": "NH4NaSO4·2H2O", "space_group": "P2_12_12_1", "property": "effective masses", "method": {"name": "r²SCAN+rVV10 without spin–orbit coupling or phonons, as the bare bands' conductivity masses, averaged over each edge's carriers at 300 K", "program": "The DFT code and BoltzTraP2 26.3.1", "known_error": "We have no test on bands as narrow as its holes', whose masses depend strongly on the functional, and whose real carriers often hop as small polarons, while in our tests the electrons' masses of 12 semiconductors were 8% off HSE06's."}, "notes": ["A carrier's mass is the harmonic mean over directions.", "The distance to the next band is the least at one k-point, among the states within 0.1 eV of the edge.", "A density-of-states mass gives the effective density of states at 300 K, and can lie under the conductivity mass where a band isn't parabolic.", "Coordinates of k are in the reciprocal axes of the conventional cell.", "The remaining notes are on the crystal's structure and ground state.", "The gap in r²SCAN+rVV10 is typically 20 to 30% too narrow, by our tests."], "caution": "Some of these results are doubtful; see the notes after them.", "values": {"electron_mass_mₑ": 0.55, "electron_masses_by_direction_mₑ": {"along a": 0.54, "along b": 0.55, "along c": 0.56}, "electron_density_of_states_mass_mₑ": 0.55, "effective_density_of_conduction_states_at_300_K_per_cm3": 1e+19, "conduction_bottom_at": "Γ", "distance_to_the_next_conduction_band_eV": 0.75, "hole_mass_mₑ": 26, "hole_masses_by_direction_mₑ": {"along a": 22, "along b": 24, "along c": 37}, "hole_density_of_states_mass_mₑ": 16, "effective_density_of_valence_states_at_300_K_per_cm3": 1.6e+21, "valence_top_at": "near k = (0.28, 0, 0)", "distance_to_the_next_valence_band_eV": 0.0}, "structure": {"cell": {"a": 6.193, "b": 8.011, "c": 12.637}, "sites": [["Na", "4a", 0.0813, 0.2315, 0.4873], ["N", "4a", 0.1362, 0.1451, 0.1568], ["H", "4a", -0.0011, 0.7203, 0.3418], ["H", "4a", 0.1267, 0.6001, 0.824], ["H", "4a", 0.1385, 0.077, 0.0876], ["H", "4a", 0.1407, 0.0665, 0.2215], ["H", "4a", 0.1601, 0.4724, 0.9133], ["H", "4a", 0.2066, 0.7675, 0.1981], ["H", "4a", 0.2324, 0.4066, 0.6527], ["H", "4a", 0.2339, 0.7746, 0.6578], ["S", "4a", 0.1235, 0.1071, 0.884], ["O", "4a", 0.0731, 0.5828, 0.6828], ["O", "4a", 0.1088, 0.2668, 0.9403], ["O", "4a", 0.1406, 0.9677, 0.9607], ["O", "4a", 0.1718, 0.592, 0.8977], ["O", "4a", 0.1833, 0.8939, 0.3133], ["O", "4a", 0.1955, 0.6985, 0.1347]], "relaxed_in": "r²SCAN+rVV10", "starting_structure": "a calculated one from the Materials Project"}, "ground_state": {"method": "r²SCAN+rVV10", "program": "dft", "energy_above_hull_meV_per_atom": 1, "magnetic_order": "none"}, "notes_on_the_results": {"notes": ["A check of the slopes at some points suggests that the interpolation makes the holes about 10% too heavy."]}, "run_times": {"this_property": ["r²SCAN+rVV10 single point with band energies, 7 runs (68 atoms, 18 k-points): from 13 s (bands at 1 k-point) to 2.8 min (bands at 320 k-points) on 16 vCPUs (AMD EPYC), summing to 8.7 min.", "BoltzTraP2, band interpolation and Boltzmann transport (68 atoms, 14 bands, 200 irreducible k-points): 10 s on 4 vCPUs (Intel Xeon).", "Together these used 2.3 vCPU-hours."]}}